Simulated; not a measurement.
{"formula": "WSe2", "space_group": "P6_3/mmc", "property": "relaxed structure and ground state", "method": {"name": "BLYP", "program": "dft", "in_general": "The crystal is relaxed with density functional theory in a plane-wave PAW code, using BLYP, a GGA functional, with spin. DFT starts from a learned potential's guess (PET-MAD or PET-OMat) where that lies near the starting structure, and from the starting structure too where the guess goes far. A few collinear magnetic orders are tried wherever a moment survives, and the relaxation keeps the starting symmetry unless such an order lowers it. All this is at 0 K, for perfectly ordered crystals, without zero-point energy, spin–orbit coupling, a Hubbard U or long-range dispersion forces."}, "caution": "Some of these results are doubtful; see the notes after them.", "values": {"volume_Å3_per_atom": 43.23, "density_g_per_cm3": 4.38, "formation_energy_eV_per_atom": -0.505, "band_gap_eV": 1.3, "least_direct_gap_eV": 1.3, "magnetic_order": "none"}, "structure": {"cell": {"a": 3.409, "c": 25.776}, "sites": [["W", "2c", "1/3", "2/3", 0.25], ["Se", "4f", "1/3", "2/3", 0.685]], "relaxed_in": "BLYP", "starting_structure": "a measured one from the Crystallography Open Database", "before_relaxation": {"space_group": "P6_3/mmc", "cell": {"a": 3.282, "c": 12.96}, "sites": [["W", "2c", "1/3", "2/3", 0.25], ["Se", "4f", "1/3", "2/3", 0.6211]]}}, "measured": ["The calculation began from the structure of COD 9012193 (Schutte et al., Journal of Solid State Chemistry, 1987, doi:10.1016/0022-4596(87)90057-0)."], "notes_on_the_results": {"notes": ["Relaxed WSe₂: space group P6_3/mmc, 6 atoms in the primitive cell, 43.23 Å³ per atom, 4.38 g/cm³", "Neighbours: W has 6 Se at 2.58 Å and 6 W at 3.41 Å [WSe₆ trigonal prism]. Se has 3 W at 2.58 Å.", "The strongest bonds, judged by their lengths, form layers.", "DFT ends in this structure from a learned potential's guess, which lay near the starting structure.", "Formation energy: −0.505 eV per atom, from bcc W (space group Im-3m) and trigonal Se (space group P3_121).", "Magnetism: no moments survive from a start with parallel spins.", "Band gap (BLYP): 1.30 eV, direct, at K."], "on_the_method": {"caveats": ["Its layers, chains or molecules are all but unbound in this functional, so its volume probably depends on where the relaxation stopped."]}}, "run_times": {"this_calculation": ["BLYP single point (6 atoms, 98 k-points, spin-polarised): 7 s on 4 vCPUs (Intel Xeon).", "BLYP relaxation, 3 runs (6 atoms): from 10 s (49 k-points, cell with vacuum, 2 steps) to 82 s (98 k-points, 31 steps) on 4 vCPUs (Intel Xeon), summing to 2.3 min.", "BLYP single point with band energies, 2 runs (6 atoms, 49 k-points, cell with vacuum): 6 s (bands at 7 k-points) and 10 s (bands at 39 k-points) on 4 vCPUs (Intel Xeon).", "Together these used 11 vCPU-minutes."]}}